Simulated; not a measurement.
{"formula": "YZrCu4", "space_group": "P4/mmm", "property": "a calculation that gave no result", "of": {"calculation": "magnetocrystalline anisotropy", "settings": {"functional": "r2SCAN", "self-consistent": false}}, "method": {"name": "magnetocrystalline anisotropy, for the crystal as relaxed in r²SCAN", "program": "dft"}, "notes": ["The remaining notes are on the crystal's structure and ground state.", "r²SCAN can give a metal moments that are too large, or that the real one lacks, and can choose the wrong order."], "caution": "The crystal's structure or ground state is in some doubt; see the notes after the results.", "structure": {"cell": {"a": 3.355, "c": 8.683}, "sites": [["Y", "1a", 0, 0, 0], ["Zr", "1d", 0.5, 0.5, 0.5], ["Cu", "2g", 0, 0, 0.3298], ["Cu", "2h", 0.5, 0.5, 0.1936]], "relaxed_in": "r²SCAN", "starting_structure": "a calculated one from the Open Quantum Materials Database"}, "ground_state": {"method": "r²SCAN", "program": "dft", "energy_above_hull_meV_per_atom": 87, "magnetic_order": "antiferromagnetic", "kind_of_order_is_decided_in_this_method": false}, "notes_on_the_results": {"notes": ["The anisotropy is not settled, since the spins' response to spin–orbit coupling could not be solved.", "The remaining notes are on the crystal's structure and ground state.", "The magnetic order is undecided, since the lowest states are too close to rank with confidence."]}, "run_times": {"this_calculation": ["r²SCAN single point with force-theorem magnetic anisotropy, stopped by an error (12 atoms, 363 k-points, spin-polarised): 52 s on 16 vCPUs (Intel Xeon)."]}}